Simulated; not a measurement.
{"formula": "Tm3Ni6Al2", "space_group": "Im-3m", "property": "surface energy and work function", "of": {"face": "(2 1 1)", "terminations": ["Tm, with Ni (out of 3 Ni) at 0.29 Å, Ni6Al (out of Ni6Al2) at 1.47 Å and 2 Tm at 2.53 Å beneath it as cut", "Al (out of Ni6Al2), with 2 Tm at 1.05 Å, 2 Ni (out of 3 Ni) at 1.20 Å and 2 Al at 1.79 Å beneath it as cut"]}, "method": {"name": "r²SCAN on a slab", "program": "our DFT code", "known_error": "In our r²SCAN tests, work functions were 0.2 eV too low on average and up to 0.7 (37 faces of 16 crystals), and five elements' mean surface energies within 21% of measurement; compounds' are untested."}, "notes": ["The slab has no spin, so any moment that Ni would take up at the face is left out.", "The surface stress is rough: in our test on one face of a metal, it went from 0.8 to 1.9 N/m with the mesh and the thickness.", "The cut isn't flat, but goes round some atoms.", "The cut breaks 17.0 Tm–Ni (2.73 to 2.96 Å), 12.7 Ni–Ni (2.53 to 2.90 Å), 12.7 Tm–Al (3.13 Å), 10.6 Tm–Tm (3.65 Å) and 8.5 Ni–Al (2.43 Å) bonds per nm², for the two new faces together.", "The slab's two sides differ, so its energy and stress are their means, and any pair of numbers is in the order of the terminations.", "The slab is bare and stoichiometric. A learned potential (PET-OMat) chose its cut and starting positions, from which r²SCAN relaxed it, with its middle held. A reconstruction may have been missed, and no other thickness was tried.", "The remaining notes are on the crystal's structure and ground state.", "Tm is calculated as trivalent, with its 4f electrons held in the core, so their moment and levels are left out. Its PAW file is pslibrary's, regenerated with an added f projector that was set by agreement with VASP."], "values": {"mean_surface_energy_J_per_m2": 1.89, "work_function_eV": [3.5, 3.82], "mean_tensile_surface_stress_averaged_over_directions_N_per_m": 0.8, "outer_atoms_move_out_from_slab_middle_A": [{"Tm": -0.11}, {"Al": -0.09}]}, "structure": {"cell": {"a": 8.774}, "sites": [["Tm", "12e", 0.2943, 0, 0], ["Ni", "24h", 0, 0.3347, 0.3347], ["Al", "8c", 0.25, 0.25, 0.25]], "relaxed_in": "r²SCAN", "starting_structure": "a calculated one from the Materials Project", "slab": {"atoms": 66, "thickness_A": 10.7, "surface_cell": {"a": 7.6, "b": 12.41, "gamma": 90.0}}}, "ground_state": {"method": "r²SCAN", "program": "our DFT code", "energy_above_hull_meV_per_atom": 0, "magnetic_order_without_4f_moments": "none"}, "notes_on_the_results": {"notes": ["Another cut of this face gives 1.92 J/m², as the mean of its two sides.", "Another cut of this face gives 1.94 J/m²."]}, "run_times": {"this_property": ["The learned potential PET-OMat, first guess at the structure, which DFT may not use (22 atoms): 7 s on 4 vCPUs (AMD EPYC).", "The learned potential PET-OMat, screening and relaxations of candidate slabs, 4 runs: from 44 s (at most 112 atoms, 1 face) to 2.4 min (at most 112 atoms, 7 faces) on 16 vCPUs (Intel Xeon), summing to 5.2 min.", "Our DFT code, r²SCAN relaxation in a fixed cell, 5 runs (cell with vacuum): from 47 s (44 atoms, 25 k-points, 4 steps) to 2.0 min (66 atoms, 15 k-points, 5 steps) on 16 vCPUs, summing to 7.7 min.", "Our DFT code, r²SCAN single point, 8 runs: from 47 s (44 atoms, 64 k-points, cell with vacuum) to 3.5 min (66 atoms, 40 k-points, cell with vacuum) on 16 vCPUs, summing to 15 min.", "Together these used 7.5 vCPU-hours.", "These runs were for 5 cuts of its faces together."]}}